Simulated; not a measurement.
{"formula": "UNBr", "space_group": "P4/nmm", "property": "magnetic ordering temperature, exchange couplings and magnons", "method": {"name": "r²SCAN linear response, with a classical Monte Carlo", "program": "The DFT code and UppASD 6.0.2", "known_error": "Our tests had too few crystals with such spins to give its error."}, "notes": ["These values belong to the calculated collinear order, which may well not be the real one, and another order would have others.", "The spins are turned slightly, with all the electrons free to relax, and the energy is mapped on E = −Σ J e·e over pairs of unit vectors, so a positive J favours parallel spins.", "The response is on a k-mesh of 108 points, with 132 empty bands and a smearing of 0.05 eV.", "The Curie–Weiss temperature is much rougher than an ordering temperature, and can have the wrong sign where couplings compete.", "With the same couplings, quantum spins S would have mean-field and Curie–Weiss temperatures (S + 1)/S times as large as these classical ones.", "The remaining notes are on the crystal's structure and ground state.", "A partly filled 5f shell has several states in r²SCAN, and a calculation can end in one that is up to 0.1 eV per atom above the lowest, with another gap and another ranking of the magnetic orders. In our tests against measurement, r²SCAN bound U₂N₃ too strongly, by 0.12 to 0.15 eV per atom, though it had UN's formation energy right.", "The ground state's moments on uranium are the spins alone, without the orbital moments that spin–orbit coupling brings. The real moments on uranium, and their order, may be quite different, or they may vanish.", "r²SCAN puts the filled 5f levels of uranium too high and the empty ones too low, so the real gap may be much wider than r²SCAN's, as it was by 1.5 to 2 eV in our tests of three dioxides.", "The ground state's two gaps alone don't show whether spin–orbit coupling has inverted the bands.", "r²SCAN+rVV10 can choose the wrong magnetic order, or give one to a crystal that really has none."], "caution": "Some of these results are doubtful; see the notes after them.", "values": {"neel_temperature_K": null}, "structure": {"origin_choice": 2, "cell": {"a": 3.972, "c": 7.587}, "sites": [["U", "2c", 0.25, 0.25, 0.1493], ["N", "2a", 0.75, 0.25, 0], ["Br", "2c", 0.25, 0.25, 0.6416]], "relaxed_in": "r²SCAN+rVV10", "starting_structure": "a measured one from the Crystallography Open Database"}, "ground_state": {"method": "r²SCAN+rVV10", "program": "dft", "energy_above_hull_meV_per_atom": 0, "magnetic_order": "antiferromagnetic", "kind_of_order_is_decided_in_this_method": false}, "notes_on_the_results": {"notes": ["Because of the f moments of U, none of the figures below is given as a value.", "In this calculation it is an insulator. That is judged on a k-mesh, between whose points so narrow a gap may close. Its spins are U 1.97 μB, with what they induce around them. Spin–orbit coupling is left out, and the functional describes the f moments of U badly, so what follows may be far from the truth.", "The chief couplings in meV, each with the first atom's number of such neighbours and how their spins lie: U–U +6.01 (4 at 3.61 Å, half opposed), +2.77 (4 at 3.97 Å, half opposed), +0.13 (4 at 5.62 Å, opposed), +0.15 (2 at 6.02 Å, parallel), +0.06 (2 at 6.02 Å, opposed).", "All of one atom's couplings add up to: U +2.11 meV. In such a sum each counts as positive where it favours this order. The model fades them out between 7 and 14 Å, and each sum is of the faded ones, though the chief couplings are given whole. Pairs that the crystal's symmetry relates have different couplings in this order, which no Heisenberg model on a rigid lattice would give. The couplings are therefore averaged, and then add up to: U −0.35 meV. In the model, parallel spins lie 19 meV per spin below this order, with the structure held.", "Cooled in UppASD, the model ends in another collinear order, 19 meV per spin below this order. In that state the U–U pairs at 3.61 Å that are opposed in this order have a mean cosine of +1.00, and the U–U pairs at 3.97 Å that are opposed in this order have a mean cosine of +1.00. That is for the averaged couplings. With those that were calculated, a small turn lowers this order's energy markedly, so a canted state or another order may lie lower.", "In a classical Monte Carlo (UppASD) the cooled state orders at 89 K, against 143 K in mean field. That state isn't the collinear order that was calculated. Couplings from small turns may not hold so far from the calculated order, so they suggest only that turning some spins would lower it. The Curie–Weiss temperature is +143 K.", "In our tests this response put near neighbours' couplings up to about 4 meV too far in favour of the order that it started from. With couplings as weak as these, that can decide whether the order is stable, and raise its temperature.", "The remaining notes are on the crystal's structure and ground state.", "The magnetic order is undecided, since a start with parallel spins from this structure ends lower.", "Relaxed from the crystal's structure, a start with parallel spins ends as low or lower, so the magnetic order is in doubt."]}, "run_times": {"this_property": ["r²SCAN single point (12 atoms, 72 k-points, spin-polarised, light settings): 41 s on 4 vCPUs (AMD EPYC).", "r²SCAN single point with exchange couplings (12 atoms, 108 k-points, spin-polarised): 3.0 min on 16 vCPUs (AMD EPYC).", "UppASD, classical Heisenberg Monte Carlo temperature scan with the model's ground state (4 spins and 340 couplings per cell, supercells of some thousands of spins): 37 s on 16 vCPUs (AMD EPYC).", "Together these used 60 vCPU-minutes."]}}